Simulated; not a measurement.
{"formula": "CuGaSe2", "space_group": "I-42d", "property": "relaxed structure and ground state", "method": {"name": "vdW-DF3-opt2", "program": "VASP 6.6.1", "in_general": "The crystal is relaxed with density functional theory in VASP, a plane-wave PAW code, using vdW-DF3-opt2, a nonlocal van der Waals functional, with spin. DFT starts from a learned potential's guess (PET-MAD or PET-OMat) where that lies near the starting structure, and from the starting structure too where the guess goes far. A few collinear magnetic orders are tried wherever a moment survives, and the relaxation keeps the starting symmetry unless such an order lowers it. All this is at 0 K, for perfectly ordered crystals, without zero-point energy, spin–orbit coupling or a Hubbard U. VASP gives the energies, forces and stresses, and our own optimiser moves the atoms and the cell, with the stress corrected for the finite cutoff."}, "structure": {"cell": {"a": 5.633, "c": 11.178}, "sites": [["Cu", "4a", 0, 0, 0], ["Ga", "4b", 0, 0, 0.5], ["Se", "8d", 0.2431, 0.25, 0.125]], "relaxed_in": "vdW-DF3-opt2", "starting_structure": "a measured one from the Crystallography Open Database", "before_relaxation": {"space_group": "I-42d", "cell": {"a": 5.619, "c": 11.026}, "sites": [["Cu", "4a", 0, 0, 0], ["Ga", "4b", 0, 0, 0.5], ["Se", "8d", 0.2506, 0.25, 0.125]]}}, "values": {"volume_Å3_per_atom": 22.17, "density_g_per_cm3": 5.45, "formation_energy_eV_per_atom": -0.452, "band_gap_eV": 0.0, "magnetic_order": "none"}, "measured": ["Measured at 293 K: a = 5.619 Å and c = 11.026 Å (Souilah et al., Journal of Solid State Chemistry, 2010; COD 1563485). The relaxed volume is 1.9% larger. In the measured cell, the relaxed fractional coordinates put every atom within 0.05 Å of its measured place."], "notes_on_the_results": {"notes": ["Relaxed CuGaSe₂: space group I-42d, 8 atoms in the primitive cell, 22.17 Å³ per atom, 5.45 g/cm³", "Neighbours: Cu has 4 Se at 2.41 Å [CuSe₄ tetrahedron]. Ga has 4 Se at 2.46 Å [GaSe₄ tetrahedron]. Se has 2 Cu at 2.41 Å and 2 Ga at 2.46 Å. The shortest Cu–Cu distance is 3.97 Å, Cu–Ga 3.97 Å and Ga–Ga 3.97 Å.", "Formation energy: −0.452 eV per atom, from fcc Cu (space group Fm-3m), α-Ga (space group Cmce) and trigonal Se (space group P3_121).", "Magnetism: no moments. No lower state came from starting with parallel spins.", "Band gap (vdW-DF3-opt2): none, or under 0.05 eV, as the valence and conduction bands touch or nearly do. They are at most 0.01 eV apart, and the search goes no further. The density of states at the Fermi level, averaged over about 0.1 eV, is under 0.02 per eV per atom."]}, "run_times": {"this_calculation": ["VASP, vdW-DF3-opt2 single point, 4 runs (8 atoms): from 26 s (147 k-points, light settings) to 55 s (245 k-points) on 16 vCPUs, summing to 2.9 min.", "The learned potential PET-OMat, finite-difference Hessian to precondition DFT's relaxation (8 atoms): 10 s on 4 vCPUs (AMD EPYC).", "VASP, vdW-DF3-opt2 relaxation (8 atoms, 147 k-points, 3 steps): 1.9 min on 16 vCPUs (AMD EPYC).", "VASP, vdW-DF3-opt2 single point with band energies (8 atoms, 245 k-points, bands at 278 k-points): 2.5 min on 16 vCPUs (Intel Xeon).", "Together these used 1.9 vCPU-hours."]}}